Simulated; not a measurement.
{"formula": "Ba4Ga2O", "space_group": "P2_1/m", "property": "electron–phonon coupling and superconductivity", "method": {"name": "An attempt at harmonic phonons and their coupling to the electrons by linear response in r²SCAN, without spin–orbit coupling", "program": "dft", "known_error": "In our tests, several metals that have been made had an imaginary phonon in PBEsol, and of the 48 that didn't, three had one in r²SCAN."}, "notes": ["The run wasn't on the structure given, but on the one to which it relaxes again in r²SCAN without dispersion forces or moments.", "The remaining notes are on the crystal's structure and ground state.", "r²SCAN+rVV10 can give a metal moments that are too large, or that the real one lacks, and can choose the wrong order."], "caution": "The crystal's structure or ground state is in some doubt; see the notes after the results.", "structure": {"cell": {"a": 8.016, "b": 7.36, "c": 8.819, "beta": 104.75}, "sites": [["Ba", "2e", 0.0601, 0.25, 0.3709], ["Ba", "2e", 0.5948, 0.25, 0.4483], ["Ba", "4f", 0.2793, 0.5058, 0.0708], ["Ga", "2e", 0.025, 0.25, 0.7634], ["Ga", "2e", 0.3314, 0.25, 0.739], ["O", "2e", 0.3132, 0.25, 0.2617]], "relaxed_in": "r²SCAN+rVV10", "starting_structure": "a calculated one from the Alexandria database"}, "values": {"electron_phonon_coupling_lambda": null, "superconducting_temperature_K": null}, "ground_state": {"method": "r²SCAN+rVV10", "program": "dft", "energy_above_hull_meV_per_atom": 84, "magnetic_order": "ferromagnetic", "kind_of_order_is_decided_in_this_method": false}, "notes_on_the_results": {"notes": ["No value is given. The ground state has moments, which a run in PBEsol didn't keep, and this calculation is of the crystal without them.", "In r²SCAN it has an imaginary harmonic phonon, of 1.9i meV at Γ, which is small enough to be an error of the meshes or the functional. In that phonon, Ba has 61% of the atoms' mean square displacement and Ga 38%. That displacement is 87% along b and 13% in the plane of a and c. Of the mean square motion between Ba and its nearest neighbours (O), 1% is along the bonds and the rest across them. There were 2 runs, in which the phonons' mesh, the k-points and the Fermi surface's mesh stood for supercells of the following widths. At 12, 35 and 93 Å, a calculated phonon was imaginary, at 1.9i meV. At 13, 27 and 107 Å, the same happened. No larger mesh was tried, by our limits on a calculation's memory and time.", "The remaining notes are on the crystal's structure and ground state.", "The magnetic order is undecided, since a rougher run with opposed spins, which are slight within the atomic spheres, ended near or below parallel spins and wasn't followed up."]}, "run_times": {"this_property": ["r²SCAN single point (14 atoms, 3×3×3 k-mesh): 16 s on 4 vCPUs (Intel Xeon).", "r²SCAN relaxation, 2 runs (14 atoms): 35 s (90 k-points, 5 steps) and 92 s (180 k-points, 4 steps) on 16 vCPUs (Intel Xeon).", "r²SCAN DFPT electron–phonon coupling with its ground state, Boltzmann resistivity and Eliashberg equations, completed despite an imaginary phonon, 2 runs (14 atoms): 1.7 h (48 k-points, 6-point q-mesh, 3,072-point fine k- and q-mesh) and 1.9 h (108 k-points, 4-point q-mesh, 2,048-point fine k- and q-mesh) on 60 vCPUs (Intel Xeon).", "Together these used 212 vCPU-hours."]}}